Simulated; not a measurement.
{"formula": "CoFe2V3(PO4)6", "space_group": "P1", "property": "band gap", "method": {"name": "HSE06, without phonons or spin–orbit coupling", "program": "dft", "known_error": "In our tests on 44 magnetic insulators of 3d metals, HSE06 missed the measured gap, mostly an edge of absorption, by 0.7 eV on average, and was usually too wide."}, "notes": ["The least direct gap is taken within one spin.", "HSE06 can hold up moments and open a false gap in a compound that is really a metal, as many with one d electron or a mixed valence are.", "Coordinates of k are in the reciprocal axes of the conventional cell.", "The remaining notes are on the crystal's structure and ground state.", "r²SCAN+U can choose the wrong magnetic order, or give one to a crystal that really has none.", "With a U, an order of the d orbitals can distort a crystal far more than it really does."], "caution": "The crystal's structure or ground state is in some doubt; see the notes after the results.", "structure": {"cell": {"a": 8.349, "b": 8.442, "c": 8.45, "alpha": 60.78, "beta": 61.08, "gamma": 61.18}, "sites": [["Co", "1a", 0, 0, 0], ["Fe", "1a", 0.3594, 0.3621, 0.3608], ["Fe", "1a", 0.8595, 0.8627, 0.8613], ["V", "1a", 0.2135, 0.2146, 0.2159], ["V", "1a", 0.5016, 0.5054, 0.5045], ["V", "1a", 0.7163, 0.7176, 0.7175], ["P", "1a", 0.105, 0.4029, 0.8163], ["P", "1a", 0.3182, 0.9012, 0.6053], ["P", "1a", 0.4017, 0.8167, 0.107], ["P", "1a", 0.6036, 0.321, 0.902], ["P", "1a", 0.8115, 0.1087, 0.4021], ["P", "1a", 0.9012, 0.6061, 0.3222], ["O", "1a", 0.0498, 0.2482, 0.84], ["O", "1a", 0.1006, 0.4458, 0.306], ["O", "1a", 0.1246, 0.9004, 0.7624], ["O", "1a", 0.1658, 0.363, 0.9821], ["O", "1a", 0.247, 0.8375, 0.0519], ["O", "1a", 0.2673, 0.4375, 0.6183], ["O", "1a", 0.3033, 0.0981, 0.4432], ["O", "1a", 0.3585, 0.9837, 0.1669], ["O", "1a", 0.3775, 0.7478, 0.5229], ["O", "1a", 0.4332, 0.6208, 0.2713], ["O", "1a", 0.4418, 0.3022, 0.1002], ["O", "1a", 0.4786, 0.8637, 0.6725], ["O", "1a", 0.52, 0.3783, 0.7485], ["O", "1a", 0.6, 0.8074, 0.9432], ["O", "1a", 0.613, 0.2706, 0.4344], ["O", "1a", 0.6669, 0.4835, 0.8645], ["O", "1a", 0.7479, 0.5197, 0.3803], ["O", "1a", 0.7622, 0.1306, 0.9027], ["O", "1a", 0.8037, 0.9435, 0.5977], ["O", "1a", 0.8378, 0.0566, 0.2455], ["O", "1a", 0.8611, 0.6705, 0.4834], ["O", "1a", 0.8977, 0.7655, 0.1324], ["O", "1a", 0.9411, 0.6002, 0.8038], ["O", "1a", 0.9794, 0.1713, 0.3611]], "relaxed_in": "r²SCAN+U (U = 2.3 eV on Co, 2.5 eV on Fe and 1 eV on V)", "starting_structure": "a calculated one from the Materials Project"}, "values": {"band_gap_eV": 1.27, "gap_type": "between opposite spins", "valence_top_at": "Γ", "conduction_bottom_at": "Γ", "least_direct_gap_eV": 1.31, "least_direct_gap_at": "zone-boundary point k = (0, 0.5, 0.5)", "sizes_of_the_largest_moments_within_atomic_spheres_μB": {"Fe": 3.55, "Co": 2.6, "V": 0.81}}, "ground_state": {"method": "r²SCAN+U", "program": "dft", "energy_above_hull_meV_per_atom": 41, "band_gap_eV": 0.6, "magnetic_order": "ferrimagnetic", "kind_of_order_is_decided_in_this_method": false}, "notes_on_the_results": {"notes": ["The valence top is in the majority spin, and the conduction bottom in the other.", "The remaining notes are on the crystal's structure and ground state.", "The crystal's relaxation began in space group R3 with 36 atoms in the primitive cell, and didn't keep that symmetry.", "The magnetic order is undecided, since the lowest states are too close to rank with confidence.", "The gap depends on the order: in r²SCAN+U and on the same k-points, another state, with opposed spins and no net moment, has a gap that is 0.14 eV narrower."]}, "run_times": {"this_property": ["HSE06 single point with band energies (36 atoms, 3×3×3 k-mesh, bands at 11 k-points, spin-polarised): 3.5 min on 32 vCPUs (AMD EPYC)."]}}